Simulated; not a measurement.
{"formula": "C13H14O4", "space_group": "P-1", "property": "band gap under pressure", "method": {"name": "r²SCAN+rVV10, from cells of slightly less and more volume with the shape and atoms relaxed, at 0 K", "program": "dft", "known_error": "In our tests of r²SCAN on nine mostly stiff crystals without moments, the gap's dE/d ln V was on average 1.0 eV from the measured one and its dE/dP 7 meV per GPa, though a soft crystal's error per GPa can be many times that."}, "notes": ["Its molecules, chains or layers are only weakly bound to one another, so the modulus, and any slope per GPa, is rough.", "The remaining notes are on the crystal's structure and ground state.", "In a crystal of molecules, the gap in r²SCAN+rVV10 was typically 35 to 45% narrower than by G₀W₀ in our tests."], "caution": "Some of these results are doubtful; see the notes after them.", "values": {"gap_slope_with_pressure_meV_per_GPa": -35.9, "gap_slope_with_log_volume_eV": 0.48, "least_direct_gap_slope_with_log_volume_eV": 0.37, "hydrostatic_bulk_modulus_GPa": 13.4}, "structure": {"cell": {"a": 7.075, "b": 7.94, "c": 10.933, "alpha": 87.85, "beta": 79.92, "gamma": 74.83}, "sites": [["C", "2i", 0.0038, 0.3317, 0.1515], ["C", "2i", 0.0262, 0.1767, 0.8396], ["C", "2i", 0.0574, 0.9507, 0.6719], ["C", "2i", 0.1005, 0.6476, 0.5867], ["C", "2i", 0.1547, 0.0167, 0.7669], ["C", "2i", 0.159, 0.3637, 0.1089], ["C", "2i", 0.183, 0.711, 0.7959], ["C", "2i", 0.1845, 0.7634, 0.6555], ["C", "2i", 0.3504, 0.568, 0.818], ["C", "2i", 0.3555, 0.0436, 0.7057], ["C", "2i", 0.3949, 0.7615, 0.5865], ["C", "2i", 0.4853, 0.4458, 0.8348], ["C", "2i", 0.4954, 0.871, 0.6534], ["H", "2i", 0.0104, 0.2874, 0.776], ["H", "2i", 0.0648, 0.0245, 0.586], ["H", "2i", 0.1024, 0.2057, 0.912], ["H", "2i", 0.0973, 0.0445, 0.29], ["H", "2i", 0.1205, 0.4105, 0.5463], ["H", "2i", 0.1695, 0.8682, 0.0211], ["H", "2i", 0.2948, 0.3938, 0.0688], ["H", "2i", 0.3295, 0.1407, 0.6327], ["H", "2i", 0.378, 0.8121, 0.4933], ["H", "2i", 0.3764, 0.106, 0.4099], ["H", "2i", 0.4217, 0.0978, 0.7731], ["H", "2i", 0.3925, 0.661, 0.1477], ["H", "2i", 0.4449, 0.2053, 0.2703], ["H", "2i", 0.4866, 0.6273, 0.5753], ["O", "2i", 0.0306, 0.2922, 0.4756], ["O", "2i", 0.1657, 0.8409, 0.1089], ["O", "2i", 0.1903, 0.8704, 0.8537], ["O", "2i", 0.1837, 0.4809, 0.5951]], "relaxed_in": "r²SCAN+rVV10", "starting_structure": "a measured one from the Crystallography Open Database"}, "ground_state": {"method": "r²SCAN+rVV10", "program": "dft", "energy_above_hull_meV_per_atom": 315, "band_gap_eV": 4.68, "magnetic_order": "none"}, "notes_on_the_results": {"notes": ["With 2% less and more volume (steps of 0.02 in ln V), and the shape and atoms relaxed, the pressure changes by +0.29 and −0.25 GPa, which is a bulk modulus of 13.4 GPa. Each 1% of volume changes a by 0.65%, b by 0.26% and c by 0.10%, and the angles too.", "The r²SCAN+rVV10 gap changes by −10 meV when squeezed and by +9 meV when stretched, so dE/d ln V is 0.48 eV and dE/dP is −35.9 meV per GPa.", "The least direct gap changes by −8 meV when squeezed and by +7 meV when stretched, so its dE/d ln V is 0.37 eV and its dE/dP is −27.4 meV per GPa.", "A slope of under 1 eV in the volume is within the method's error, so even its sign is unsure."]}, "run_times": {"this_property": ["r²SCAN+rVV10 relaxation in a fixed cell, 11 runs (62 atoms, 72 k-points): from 38 s (1 step) to 3.5 min (10 steps) on 16 vCPUs, summing to 22 min.", "r²SCAN+rVV10 single point with band energies, 3 runs (62 atoms, 18 k-points): from 21 s (bands at 38 k-points) to 25 s (bands at 37 k-points) on 16 vCPUs (Intel Xeon), summing to 68 s.", "Together these used 6.2 vCPU-hours."]}}